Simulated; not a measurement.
{"formula": "Pd6Cu5Ag", "space_group": "Cmmm", "property": "Bader charges", "method": {"name": "r²SCAN, with Bader's analysis of the density", "program": "our DFT code", "known_error": "In our tests on over 100 crystals, our DFT code's and VASP's mean charges of an element differed by 0.01 e in the median, and by about 0.3 e at most, in perchlorates, where our DFT code's match a calculation with all the electrons."}, "notes": ["A Bader charge is not an oxidation state: in a salt it's usually smaller, and in an alloy it also counts how the atoms share the space.", "Our own script averages the atoms' charges, and gives any maximum of the density on a bond between two like atoms of a non-metal or metalloid to those atoms.", "Electrons between the atoms, as in an electride, count as an atom's unless the density has a maximum there."], "structure": {"cell": {"a": 3.911, "b": 11.776, "c": 7.166}, "sites": [["Pd", "4k", 0, 0, 0.2355], ["Pd", "8n", 0, 0.3308, 0.2428], ["Cu", "2b", 0.5, 0, 0], ["Cu", "4i", 0, 0.1672, 0], ["Cu", "4j", 0, 0.1698, 0.5], ["Ag", "2c", 0.5, 0, 0.5]], "relaxed_in": "r²SCAN", "starting_structure": "a calculated one from the Alexandria database"}, "values": {"mean_charges_e": {"Pd": -0.23, "Cu": 0.26, "Ag": 0.09}, "mean_basin_volumes_Å3": {"Pd": 15.7, "Cu": 11.2, "Ag": 14.9}}, "ground_state": {"method": "r²SCAN", "program": "our DFT code", "energy_above_hull_meV_per_atom": 34, "magnetic_order": "none"}, "run_times": {"this_property": ["Our DFT code, r²SCAN single point with Bader charges (12 atoms, 540 k-points): 77 s on 4 vCPUs (Intel Xeon)."]}}